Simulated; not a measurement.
{"case": "As in place of Si at the interface of CoSi₂(001) on Si(001), sevenfold", "method": "The results below are calculated by density functional theory, and not measured. Each follows the name of its functional. The learned potential PET-MAD relaxed 227 starting structures. From its lowest and displacements of the best, r²SCAN in our DFT code (PAW, 500 eV, Gaussian smearing of 0.1 eV) relaxed 24 to 0.02 eV/Å on a shifted 3×3 k-mesh, and gave the listed sites' values on 6×6. The slab has a dipole correction. Its two ends are held, at the distance that PET-MAD's relaxation or else the clean cell gave, unless r²SCAN's stress across it was over 0.3 GPa and so reset that. HSE06, also in our DFT code, ran on the whole cell at r²SCAN's structures. Its value is its difference from r²SCAN on 4×4, added to r²SCAN's. Taking that on 3×3 instead moves the energies and shifts that are given by up to 0.06 eV. For 4 of HSE06's sites our DFT code warned that a state with a gap or unpaired electrons might lie lower, which wasn't pursued. Band edges are the bulk crystal's in the same functional, placed in the cell by the potential at its atoms. For the lower density, only each region's lowest site, and any undistorted rival of a distorted one, were relaxed again by r²SCAN in a wider cell, with spin where they had it and values on 3×3. The meshes leave a change of under about 0.03 eV between the densities unresolved. A site has spin only where a moment is given. Nothing has spin–orbit coupling.", "check_against_measurements": "This method failed its check against measurements: r²SCAN missed 14 segregation and partition energies at silicides and germanides by 0.46 eV (root mean square), against 0.28 eV for guessing zero, though nearly all of those rest on one study each and about half weren't at equilibrium. Its shifts at the lowest site missed 22 measured changes in the effective barrier, mostly at unknown densities of dopant, by 0.26 eV, against 0.29 eV for guessing no change, and had the right sign for only 11 of the 15 that were 0.1 eV or more. No measurement tested the segregation energy from the semiconductor's interior, which site is lowest, the barriers themselves, or any value in HSE06 or at the lower density.", "numerical_checks": "In 24 cases at contacts, r²SCAN single points in VASP came within 0.08 eV of our DFT code's for one segregation energy each and any shift, and a finer k-mesh moved those by up to 0.04 eV. A longer search found no lower site for that energy but for a form of Se in Si that only a dense sheet can take. A slab thinner by a fifth moved four dopants' energies at one contact by up to 0.07 eV from the semiconductor's interior and 0.13 eV from the metal's.", "limits": "This is one ordered interface at 0 K, with one dopant atom in each cell. It has no steps, dislocations, vacancies, clusters or second phases, which can dominate a real sample, and nothing tests whether so much of the dopant would dissolve.", "interface": "Calculated figures here are r²SCAN's, unless another method is named. CoSi₂ (fluorite type, space group Fm-3m, with a = 5.32 Å before straining) is laid with its (001) face on Si(001), and its [1 0 0] direction along the semiconductor's [1 0 0]. The semiconductor has r²SCAN's own lattice, and the contact is strained to fit it, by +2.4% both along that direction and across it. That leaves it under a mean tension of 3.8 GPa, which a relaxed film lacks. That stress lowers a dopant's energy inside the contact by about 0.12 eV for each 5 Å³ that it adds, and does the opposite for one that shrinks the crystal. The Si ends in a plane of 4 Si, with 2 bonds between those atoms. The next plane has 4 Co, and the one over it 8 Si. The bonds from the semiconductor to the contact, up to 1.2 times the sum of the covalent radii, are 12 Si–Co of 2.31 to 2.33 Å and 4 Si–Si of 2.48 Å. Each Co atom at the interface has seven Si neighbours. The slab has 30 Å of the semiconductor under 14 Å of the contact. The contact's far face is held on the strained crystal's sites, and is bare. Hydrogen closes every bond of the semiconductor's far face. The learned potential PET-MAD searched over where each crystal ends and how the two lie, with single atoms of Co and Si added or removed, and r²SCAN relaxed 10 of its lowest structures. This one was picked for its whole plane of sevenfold Co, and lay about 0.1 J/m² over the lowest. Short anneals with that potential then found no lower arrangement of the same atoms. The search may have missed a lower structure, and kept only abrupt ones, so any mixing or further reaction of the two crystals is left out. The structure wasn't compared with a measured one.", "definitions": "The segregation energy is that of the cell with As on the lowest site found at the interface, less that with it on the lowest found in one side's interior, both in place of Si. It is negative where the dopant prefers the interface, which reaches from about 3.8 Å under the boundary to 3.8 Å over it. The boundary is the height at which Si, below, meets CoSi₂. The energies in sites count from that lowest site at the interface. Every cell is neutral and has one dopant, so in an interior too the dopants form a sheet. Its carriers can pass to the other side, 1 to 2 nm away, so that reference isn't a bulk crystal's at a set Fermi level. The shift is the doped cell's barrier for electrons less the clean cell's, from the electrostatic potential at the deep atoms of each side, so that it includes any band bending in the first 1 to 2 nm. The barrier for holes changes by as much the other way. A barrier lies between the Fermi level and a band edge of bulk Si, and is negative where the Fermi level is in that band. As was also tried in place of Co or as an interstitial, with DFT only where the potential put that near the lowest. Sites that replace different atoms are compared at the chemical potentials that the crystals Si and CoSi₂ set.", "warnings": ["In r²SCAN the fit leaves CoSi₂ under a mean tension of 3.8 GPa, which can move a misfitting dopant's energy there by tenths of an eV from a relaxed film's.", "Some of these results are doubtful; see the notes after them."], "dopant_density_in_1e14_per_cm2": 1.69, "segregation_energy_eV": {"from the interior of Si": {"r2SCAN": -0.53, "HSE06": -0.68}, "from the interior of CoSi₂": {"r2SCAN": -0.76, "HSE06": -0.66}}, "electron_barrier_shift_eV": {"r2SCAN": -0.41, "HSE06": -0.48}, "lowest_site_at_the_interface": {"relaxed_in": "r2SCAN", "place": "the third atomic layer of Si", "sort": "in place of Si", "height_over_the_boundary_A": -3.2, "neighbours": "4 Si at 2.41 to 2.45 Å", "replaces_atom": 86}, "partition_energy_eV": {"inside CoSi₂ less inside Si": {"r2SCAN": 0.23, "HSE06": -0.02}}, "barriers_eV": {"r2SCAN": {"clean": {"for electrons": 0.49, "for holes": 0.28}, "doped": {"for electrons": 0.08, "for holes": 0.69}}, "HSE06": {"clean": {"for electrons": 0.68, "for holes": 0.47}, "doped": {"for electrons": 0.2, "for holes": 0.95}}}, "at_a_lower_density_in_r2SCAN": {"dopant_density_in_1e14_per_cm2": 0.84, "segregation_energy_eV": {"from the interior of Si": -0.54, "from the interior of CoSi₂": -0.75}, "electron_barrier_shift_eV": -0.22, "neighbours_at_the_interface": "4 Si at 2.41 to 2.45 Å"}, "sites": [{"relaxed_in": "r2SCAN", "place": "the interior of Si", "sort": "in place of Si", "height_over_the_boundary_A": -16.8, "neighbours": "4 Si at 2.44 Å", "replaces_atom": 43, "counts_as_the_interface": false, "energy_eV": {"r2SCAN": 0.53, "HSE06": 0.68}, "raises_the_upper_ends_levels_against_the_lowers_by_eV": {"r2SCAN": 0.59}}, {"relaxed_in": "r2SCAN", "place": "the seventh atomic layer of Si", "sort": "in place of Si", "height_over_the_boundary_A": -8.6, "neighbours": "4 Si at 2.43 Å", "replaces_atom": 49, "counts_as_the_interface": false, "energy_eV": {"r2SCAN": 0.39}, "raises_the_upper_ends_levels_against_the_lowers_by_eV": {"r2SCAN": 0.53}}, {"relaxed_in": "r2SCAN", "place": "the third atomic layer of Si", "sort": "in place of Si", "height_over_the_boundary_A": -3.2, "neighbours": "4 Si at 2.41 to 2.45 Å", "replaces_atom": 86, "counts_as_the_interface": true, "energy_eV": {"r2SCAN": 0.0, "HSE06": 0.0}, "electron_barrier_shift_eV": {"r2SCAN": -0.41, "HSE06": -0.48}}, {"relaxed_in": "r2SCAN", "place": "the third atomic layer of Si", "sort": "in place of Si", "height_over_the_boundary_A": -3.1, "neighbours": "4 Si at 2.43 Å", "replaces_atom": 90, "counts_as_the_interface": true, "energy_eV": {"r2SCAN": 0.1, "HSE06": 0.11}, "electron_barrier_shift_eV": {"r2SCAN": -0.44, "HSE06": -0.51}}, {"relaxed_in": "r2SCAN", "place": "the second atomic layer of Si", "sort": "in place of Si", "height_over_the_boundary_A": -1.8, "neighbours": "1 Co at 2.36 Å and 4 Si at 2.41 to 2.49 Å", "replaces_atom": 87, "counts_as_the_interface": true, "energy_eV": {"r2SCAN": 0.19}, "electron_barrier_shift_eV": {"r2SCAN": -0.26}}, {"relaxed_in": "r2SCAN", "place": "the first atomic layer of Si", "sort": "in place of Si", "height_over_the_boundary_A": -0.6, "neighbours": "2 Co at 2.36 Å and 4 Si at 2.46 to 2.61 Å", "replaces_atom": 88, "counts_as_the_interface": true, "energy_eV": {"r2SCAN": 0.2}, "electron_barrier_shift_eV": {"r2SCAN": -0.1}}, {"relaxed_in": "r2SCAN", "place": "the interior of CoSi₂", "sort": "in place of Si", "height_over_the_boundary_A": 9.6, "neighbours": "4 Co at 2.32 to 2.33 Å", "replaces_atom": 149, "counts_as_the_interface": false, "energy_eV": {"r2SCAN": 0.76, "HSE06": 0.66}}], "change_in_an_electrons_potential_energy": {"about": "In r²SCAN, with the dopant on that lowest site: the median over the other atoms in slices of 4 Å, against the deep atoms of Si.", "height_over_the_boundary_A": [-30, -26, -22, -18, -14, -10, -6, -2, 2, 6, 10, 14], "eV": [0.0, 0.0, 0.0, 0.0, 0.0, 0.0, -0.01, 0.29, 0.38, 0.42, 0.41, 0.42]}, "structures": {"about": "Cartesian positions in Å, both relaxed in r²SCAN. The doped one has the lowest site at the interface, and began from PET-MAD's relaxed structure. Atoms count from 1.", "cell": [[7.6993, 0.0, 0.0], [0.0, 7.6993, 0.0], [0.0, 0.0, 59.48]], "boundary_z": 38.18, "held_atoms": [1, 2, 9, 10, 17, 18, 25, 26, 33, 34, 35, 36, 37, 38, 39, 40, 146, 147, 148, 154, 155, 156, 162, 163, 164, 170, 171, 172], "clean": ["Si 1.599 5.771 7.873", "Si 1.946 7.696 9.159", "Si 3.868 3.846 10.517", "Si 3.832 5.771 11.877", "Si 5.757 1.921 13.237", "Si 5.760 3.846 14.598", "Si 7.685 7.695 15.959", "Si 7.686 1.921 17.321", "Si 1.598 1.921 7.873", "Si 1.947 3.846 9.159", "Si 3.867 7.696 10.517", "Si 3.832 1.921 11.877", "Si 5.757 5.771 13.238", "Si 5.760 7.696 14.598", "Si 7.686 3.845 15.959", "Si 7.686 5.770 17.320", "Si 5.449 5.771 7.873", "Si 5.796 7.695 9.159", "Si 0.018 3.846 10.518", "Si 7.681 5.771 11.877", "Si 1.907 1.921 13.237", "Si 1.911 3.846 14.598", "Si 3.836 7.695 15.959", "Si 3.837 1.921 17.321", "Si 5.449 1.921 7.873", "Si 5.797 3.846 9.158", "Si 0.018 7.695 10.518", "Si 7.681 1.921 11.877", "Si 1.907 5.771 13.238", "Si 1.911 7.696 14.598", "Si 3.836 3.845 15.959", "Si 3.837 5.770 17.320", "H 0.125 5.770 7.671", "H 2.165 5.771 6.500", "H 2.165 1.922 6.500", "H 0.125 1.922 7.671", "H 3.975 5.770 7.671", "H 6.015 5.771 6.500", "H 3.975 1.921 7.671", "H 6.015 1.921 6.500", "Si 1.912 5.770 18.681", "Si 1.913 7.694 20.043", "Si 3.838 3.846 21.404", "Si 3.840 5.770 22.767", "Si 5.765 1.920 24.123", "Si 5.766 3.842 25.487", "Si 7.691 7.698 26.848", "Si 7.692 1.920 28.217", "Si 1.918 5.770 29.559", "Si 1.920 7.683 30.931", "Si 3.845 3.857 32.292", "Si 1.912 1.920 18.682", "Si 1.913 3.846 20.042", "Si 3.838 7.694 21.404", "Si 3.840 1.920 22.763", "Si 5.765 5.770 24.129", "Si 5.766 7.697 25.487", "Si 7.691 3.841 26.848", "Si 7.692 5.770 28.201", "Si 1.918 1.920 29.581", "Si 1.920 3.857 30.931", "Si 3.845 7.683 32.292", "Si 5.762 5.770 18.681", "Si 5.763 7.694 20.043", "Si 7.688 3.846 21.404", "Si 7.689 5.770 22.767", "Si 1.915 1.920 24.123", "Si 1.916 3.842 25.487", "Si 3.841 7.699 26.848", "Si 3.843 1.920 28.217", "Si 5.768 5.770 29.559", "Si 5.769 7.682 30.931", "Si 7.694 3.857 32.292", "Si 5.762 1.921 18.682", "Si 5.763 3.846 20.043", "Si 7.688 7.694 21.404", "Si 7.689 1.920 22.763", "Si 1.915 5.770 24.128", "Si 1.916 7.697 25.487", "Si 3.842 3.841 26.848", "Si 3.843 5.770 28.201", "Si 5.768 1.920 29.581", "Si 5.769 3.857 30.931", "Si 7.694 7.683 32.292", "Si 3.846 5.770 33.680", "Si 5.771 1.920 34.978", "Si 5.773 3.821 36.381", "Si 7.698 0.709 37.637", "Si 3.846 1.920 33.625", "Si 5.771 5.770 35.058", "Si 5.773 0.019 36.381", "Si 7.698 3.131 37.637", "Si 7.696 5.770 33.680", "Si 1.921 1.920 34.978", "Si 1.923 3.821 36.381", "Si 3.848 0.709 37.637", "Si 7.696 1.920 33.625", "Si 1.921 5.770 35.058", "Si 1.923 0.019 36.381", "Si 3.848 3.131 37.637", "Co 5.773 3.785 38.724", "Si 7.698 3.821 40.020", "Si 5.776 5.769 39.961", "Co 3.849 1.920 41.366", "Si 5.774 1.919 42.620", "Si 3.850 3.871 42.597", "Co 1.926 7.679 43.889", "Co 5.773 0.054 38.724", "Si 7.698 0.018 40.020", "Si 5.774 1.920 40.096", "Co 3.851 5.769 41.255", "Si 5.775 5.769 42.556", "Si 3.850 7.667 42.597", "Co 1.926 3.858 43.888", "Co 1.924 3.786 38.724", "Si 3.849 3.821 40.020", "Si 1.926 5.769 39.961", "Co 7.699 1.919 41.366", "Si 1.925 1.919 42.620", "Si 7.700 3.871 42.597", "Co 5.775 7.679 43.889", "Co 1.924 0.054 38.724", "Si 3.849 0.018 40.020", "Si 1.925 1.920 40.096", "Co 7.700 5.769 41.256", "Si 1.926 5.769 42.556", "Si 7.700 7.667 42.597", "Co 5.775 3.858 43.888", "Si 3.850 -0.003 45.192", "Si 1.925 1.919 45.200", "Co 7.700 5.769 46.493", "Si 3.850 3.841 45.192", "Si 1.925 5.769 45.202", "Co 7.700 1.919 46.500", "Si 7.700 -0.003 45.192", "Si 5.775 1.919 45.200", "Co 3.850 5.769 46.493", "Si 7.700 3.841 45.192", "Si 5.775 5.769 45.202", "Co 3.850 1.919 46.500", "Si 1.925 5.768 47.794", "Si 7.699 7.688 47.800", "Co 5.775 3.844 49.102", "Si 7.699 3.842 50.396", "Si 5.774 5.768 50.394", "Co 3.849 1.918 51.686", "Si 5.774 1.919 52.980", "Si 3.849 3.843 52.980", "Si 1.925 1.919 47.794", "Si 7.699 3.849 47.800", "Co 5.775 7.693 49.102", "Si 7.699 7.694 50.396", "Si 5.774 1.919 50.393", "Co 3.849 5.768 51.686", "Si 5.774 5.768 52.980", "Si 3.849 7.693 52.980", "Si 5.775 5.768 47.794", "Si 3.850 7.688 47.800", "Co 1.925 3.844 49.102", "Si 3.850 3.842 50.396", "Si 1.924 5.768 50.394", "Co 0.000 1.918 51.686", "Si 1.924 1.919 52.980", "Si 0.000 3.843 52.980", "Si 5.775 1.919 47.795", "Si 3.850 3.849 47.800", "Co 1.925 7.693 49.102", "Si 3.850 7.694 50.396", "Si 1.924 1.919 50.393", "Co 0.000 5.768 51.686", "Si 1.924 5.768 52.980", "Si 0.000 7.693 52.980"], "doped": ["Si 1.599 5.771 7.836", "Si 1.946 7.696 9.121", "Si 3.868 3.846 10.482", "Si 3.831 5.771 11.843", "Si 5.757 1.921 13.205", "Si 5.760 3.846 14.567", "Si 7.685 7.695 15.929", "Si 7.685 1.921 17.292", "Si 1.598 1.921 7.836", "Si 1.947 3.846 9.121", "Si 3.867 7.695 10.482", "Si 3.832 1.921 11.843", "Si 5.756 5.771 13.205", "Si 5.760 7.695 14.567", "Si 7.685 3.845 15.929", "Si 7.685 5.770 17.291", "Si 5.449 5.771 7.836", "Si 5.796 7.695 9.121", "Si 0.018 3.846 10.482", "Si 7.681 5.771 11.843", "Si 1.907 1.921 13.204", "Si 1.910 3.845 14.567", "Si 3.835 7.695 15.929", "Si 3.836 1.921 17.292", "Si 5.449 1.921 7.836", "Si 5.797 3.846 9.121", "Si 0.017 7.695 10.482", "Si 7.681 1.921 11.843", "Si 1.907 5.770 13.205", "Si 1.910 7.695 14.567", "Si 3.835 3.845 15.929", "Si 3.835 5.770 17.291", "H 0.125 5.770 7.633", "H 2.165 5.771 6.463", "H 2.165 1.922 6.463", "H 0.125 1.922 7.634", "H 3.975 5.770 7.634", "H 6.015 5.771 6.463", "H 3.975 1.921 7.634", "H 6.015 1.921 6.463", "Si 1.911 5.770 18.654", "Si 1.912 7.695 20.017", "Si 3.837 3.846 21.379", "Si 3.838 5.770 22.743", "Si 5.762 1.920 24.104", "Si 5.763 3.844 25.468", "Si 7.689 7.696 26.829", "Si 7.689 1.920 28.195", "Si 1.914 5.770 29.554", "Si 1.915 7.693 30.921", "Si 3.846 3.862 32.279", "Si 1.911 1.921 18.655", "Si 1.912 3.846 20.017", "Si 3.837 7.694 21.379", "Si 3.838 1.920 22.741", "Si 5.762 5.770 24.106", "Si 5.763 7.695 25.468", "Si 7.689 3.843 26.829", "Si 7.691 5.769 28.188", "Si 1.915 1.920 29.559", "Si 1.915 3.846 30.921", "Si 3.846 7.675 32.279", "Si 5.761 5.770 18.654", "Si 5.761 7.695 20.016", "Si 7.686 3.845 21.379", "Si 7.687 5.770 22.743", "Si 1.913 1.920 24.102", "Si 1.913 3.843 25.466", "Si 3.837 7.696 26.829", "Si 3.839 1.920 28.195", "Si 5.764 5.769 29.544", "Si 5.765 7.687 30.912", "Si 7.684 3.862 32.279", "Si 5.761 1.921 18.654", "Si 5.761 3.846 20.016", "Si 7.686 7.694 21.379", "Si 7.686 1.920 22.741", "Si 1.913 5.770 24.105", "Si 1.913 7.696 25.466", "Si 3.837 3.843 26.829", "Si 3.837 5.769 28.189", "Si 5.764 1.920 29.558", "Si 5.765 3.851 30.912", "Si 7.684 7.675 32.280", "Si 3.830 5.768 33.672", "As 5.766 1.920 34.988", "Si 5.767 3.888 36.448", "Si 7.697 0.708 37.658", "Si 3.794 1.919 33.603", "Si 5.766 5.769 35.023", "Si 5.767 -0.048 36.447", "Si 7.696 3.129 37.658", "Si 7.701 5.768 33.672", "Si 1.916 1.920 35.033", "Si 1.918 3.838 36.405", "Si 3.838 0.708 37.658", "Si 7.737 1.919 33.604", "Si 1.916 5.769 35.059", "Si 1.918 0.000 36.404", "Si 3.838 3.129 37.658", "Co 5.768 3.844 38.722", "Si 7.697 3.849 40.020", "Si 5.770 5.767 39.985", "Co 3.843 1.917 41.326", "Si 5.770 1.917 42.589", "Si 3.845 3.849 42.599", "Co 1.921 7.690 43.887", "Co 5.767 -0.008 38.721", "Si 7.697 -0.015 40.019", "Si 5.769 1.916 40.020", "Co 3.845 5.767 41.305", "Si 5.770 5.766 42.572", "Si 3.845 7.684 42.599", "Co 1.921 3.843 43.887", "Co 1.918 3.844 38.710", "Si 3.838 3.849 40.020", "Si 1.920 5.767 39.991", "Co 7.696 1.916 41.326", "Si 1.920 1.917 42.589", "Si 7.696 3.849 42.600", "Co 5.771 7.689 43.886", "Co 1.918 -0.010 38.709", "Si 3.838 -0.015 40.019", "Si 1.920 1.917 40.022", "Co 7.694 5.767 41.305", "Si 1.920 5.767 42.572", "Si 7.696 7.684 42.600", "Co 5.771 3.844 43.886", "Si 3.846 -0.001 45.190", "Si 1.922 1.917 45.198", "Co 7.696 5.767 46.487", "Si 3.846 3.836 45.190", "Si 1.922 5.767 45.196", "Co 7.696 1.917 46.503", "Si 7.696 -0.001 45.190", "Si 5.772 1.917 45.196", "Co 3.847 5.767 46.487", "Si 7.696 3.836 45.190", "Si 5.772 5.767 45.194", "Co 3.847 1.917 46.503", "Si 1.922 5.767 47.788", "Si 7.697 7.686 47.797", "Co 5.773 3.845 49.101", "Si 7.698 3.841 50.395", "Si 5.774 5.767 50.393", "Co 3.849 1.918 51.686", "Si 5.774 1.919 52.980", "Si 3.850 3.843 52.980", "Si 1.922 1.918 47.793", "Si 7.697 3.848 47.797", "Co 5.773 7.690 49.101", "Si 7.698 7.694 50.394", "Si 5.774 1.918 50.393", "Co 3.849 5.768 51.686", "Si 5.774 5.768 52.980", "Si 3.850 7.693 52.980", "Si 5.772 5.767 47.788", "Si 3.848 7.686 47.797", "Co 1.923 3.844 49.100", "Si 3.848 3.841 50.395", "Si 1.924 5.767 50.393", "Co 0.000 1.918 51.686", "Si 1.924 1.919 52.980", "Si 0.000 3.843 52.980", "Si 5.772 1.918 47.793", "Si 3.848 3.848 47.797", "Co 1.923 7.690 49.100", "Si 3.848 7.694 50.394", "Si 1.924 1.918 50.393", "Co 0.000 5.768 51.686", "Si 1.924 5.768 52.980", "Si 0.000 7.693 52.980"]}, "notes_on_the_results": {"warnings": ["On some of the other sites r²SCAN's Fermi level reaches a band edge, which limits their shifts.", "In r²SCAN a site about halfway to the interior of Si differs from the like site there by −0.14 eV, so that reference depends on its depth or its neighbours."]}, "run_times": ["r²SCAN relaxation in our DFT code, 30 runs (172 to 344 atoms): 219 to 1,338 s each on 16 vCPUs (AMD EPYC, Intel Xeon).", "search of the dopant's sites with the learned potential PET-MAD (172 atoms): 1,223 s on 16 vCPUs (AMD EPYC).", "r²SCAN single point in our DFT code, 25 runs (2 to 344 atoms): 3 to 616 s each on 16 vCPUs (AMD EPYC, Intel Xeon).", "run in our DFT code that needed a larger machine (172 atoms): 458 s on 32 vCPUs (AMD EPYC).", "HSE06 single point in our DFT code, 5 runs (172 atoms): 609 to 1,539 s each on 60 vCPUs (AMD EPYC, Intel Xeon).", "HSE06 single point in our DFT code, 5 runs (172 atoms): 307 to 463 s each on 32 vCPUs (AMD EPYC).", "r²SCAN single point in our DFT code, 3 runs (344 atoms): 415 to 434 s each on 32 vCPUs (AMD EPYC).", "r²SCAN band edges of a bulk crystal in our DFT code, 2 runs (2 atoms): 5 s each on 16 vCPUs (AMD EPYC).", "HSE06 band edges of a bulk crystal in our DFT code (2 atoms): 7 s on 16 vCPUs (AMD EPYC)."]}